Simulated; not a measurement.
{"formula": "Be2Ge2AsP3", "space_group": "C2", "property": "point defect", "of": {"defect": "As vacancy"}, "method": {"name": "DD-RSH-CAM supercell at one k-point, with the atoms held where r²SCAN left them after a search in PBEsol, and corrected for its size", "program": "VASP 6.6.1, with our DFT code for the band gap and the permittivities, and pydefect 0.10.1 for the correction", "known_error": "Seven anion vacancies' levels were 0.2 eV from measured ones on average."}, "notes": ["Charges from +3 to −1 were calculated, in a supercell of 48 atoms whose images lie 9.8 Å apart. There, at one mean-value k-point, away from Γ, VASP relaxed twelve defect structures with PBEsol, and then, with r²SCAN, the best at each charge that the defect held. A relaxation stops, often at its first step in the second functional, once it is predicted to gain under 4 meV more in the first or 8 meV in the second, and that gain is counted. One that runs out of steps may have up to 50 meV left. The size correction (after Kumagai and Oba) uses a static permittivity of 11.0 to 11.3 by axis."], "structure": {"cell": {"a": 11.739, "b": 5.235, "c": 5.241, "beta": 116.47}, "sites": [["Be", "4c", 0.1283, 0, 0.87], ["Ge", "4c", 0.1265, 0.513, 0.3815], ["As", "2a", 0, 0.2265, 0], ["P", "2b", 0, 0.7838, 0.5], ["P", "4c", 0.2499, 0.2571, 0.7739]], "relaxed_in": "r²SCAN", "starting_structure": "a calculated one from the Open Quantum Materials Database"}, "values": {"host_band_gap_eV": 1.52, "stable_charges": [1, 0, -1], "transition_levels": [{"charges": "+1/0", "above_valence_band_eV": 0.5, "below_conduction_band_eV": 1.03}, {"charges": "0/-1", "above_valence_band_eV": 0.97, "below_conduction_band_eV": 0.56}]}, "ground_state": {"method": "r²SCAN", "program": "our DFT code", "energy_above_hull_meV_per_atom": 4, "magnetic_order": "none"}, "notes_on_the_results": {"notes": ["VASP then ran DD-RSH-CAM on three of the defect's structures and on the perfect cell, with the atoms held. Those are the states that were stable in r²SCAN or might become so, and the hybrid hasn't tested any other charge. The valence-band top is the perfect cell's highest level, moved by r²SCAN's step from its k-point to the true top, and the gap of 1.5 eV is DD-RSH-CAM's by our DFT code. DD-RSH-CAM's share of exact exchange falls from 100% at short range to 10% at long range, which is the inverse of the crystal's electronic permittivity, and is half way between at 0.4 Å.", "As the Fermi level rises through the gap, the defect's charge goes from +1 to 0, then −1. (+1/0) lies 0.50 eV above the valence-band top and 1.03 eV below the conduction-band bottom. (0/−1) lies 0.97 eV above the valence-band top and 0.56 eV below the conduction-band bottom.", "Counting from the valence-band top, the study from r²SCAN's energies, in HSE06's gap of 1.5 eV, has (+1/0) at 0.40 eV; (0/−1) at 0.91 eV. That puts (+1/0) 1.08 eV and (0/−1) 0.57 eV below HSE06's conduction-band bottom.", "At a charge of +1, its 2 nearest Be (at first 2.25 Å away) move about 0.3 Å outwards, and its 2 nearest Ge (at first 2.41 Å away) move about 0.25 Å inwards. At a charge of 0, with one unpaired electron and 51% of the atoms' spin on two Ge, its 2 nearest Be (at first 2.25 Å away) move about 0.25 Å outwards, and its 2 nearest Ge (at first 2.41 Å away) move about 0.3 Å inwards. At a charge of −1, its 2 nearest Be (at first 2.25 Å away) move about 0.15 Å outwards, and its 2 nearest Ge (at first 2.41 Å away) move about 0.4 Å inwards.", "The remaining notes are on the crystal's structure and ground state.", "At its size, the gap in r²SCAN is typically 20 to 40% too narrow, by our tests, and can be under half the real one."]}, "run_times": {"this_property": ["Our DFT code, r²SCAN DFPT permittivity and Born charges with their ground state (8 atoms, 147 k-points, 9×9×9 k-mesh for the density and further k-points of its own for the field's response): 2.5 min on 4 vCPUs (AMD EPYC 9R45).", "Our DFT code, RPA@r²SCAN dielectric matrix at one q-point with its ground state (8 atoms, 6 k-points, 1,294 empty bands, 150 eV screening cutoff): 21 s on 16 vCPUs (AMD EPYC).", "Our DFT code, DD-RSH-CAM single point (8 atoms, 5×5×5 k-mesh): 56 s on 16 vCPUs (AMD EPYC).", "Our DFT code, DD-RSH-CAM's screened stand-in single point with band energies (8 atoms, 5×5×5 k-mesh, bands at 3 k-points): 93 s on 16 vCPUs (AMD EPYC).", "Our DFT code, r²SCAN single point, 2 runs (8 atoms): 6 s (72 k-points) and 11 s (245 k-points) on 4 vCPUs (AMD EPYC).", "Our DFT code, HSE06 single point with band energies (8 atoms, 5×5×5 k-mesh, bands at 3 k-points): 60 s on 16 vCPUs (AMD EPYC).", "Our DFT code, r²SCAN single point with band energies (8 atoms, 128 k-points, bands at 4 k-points): 6 s on 4 vCPUs (AMD EPYC 9R45).", "Our DFT code, r²SCAN DFPT Γ-point phonons, permittivity and Born charges with their ground state (8 atoms, 147 k-points, 9×9×9 k-mesh for the density and further k-points of its own for the field's response): 51 s on 16 vCPUs (AMD EPYC).", "pydefect, finite-size charge corrections, 13 runs: 1 to 2 s each on 4 vCPUs (AMD EPYC), summing to 25 s.", "Its runs, timed or not, include those on the perfect crystal, and the semilocal search for the defect's structures."]}}